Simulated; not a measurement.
{"formula": "ReO3", "space_group": "Pm-3m", "property": "orbital make-up of the electronic states", "method": {"name": "r²SCAN, with Löwdin's projections of the states", "program": "our DFT code", "known_error": "In our tests on 61 crystals, our DFT code and VASP agreed within 0.05 eV on a centre and 1 point on a share nine times in ten, but another choice of orbitals often changes a share by 10 to 60% of itself, and typically moves a centre by 0.1 eV, or by 0.3 for an early metal's d and 0.7 for a metal's p."}, "notes": ["Our DFT code projects the states on free atoms' orbitals, made orthogonal by Löwdin's method, and our own script averages over energy, so counts and shares are approximate.", "A shell's centre is the mean energy of the middle 80% of its filled states, over all its element's atoms, and its marks are the means around their 10% and 90% points. Its count includes its share of the bonds, so a formally empty shell has one too.", "What a shell has below the lowest energy that is counted, as in the 2s bands of N, O and F, is left out, so its count can be short.", "Energies are from the Fermi level, and states are counted down to −12 eV. A shell may have gaps between its marks, so its centre is a mean and needn't be a level. Weight in a distant band can pull a mark far out, and the centre too.", "Densities of states are of both spins, and are converged to about 5%, except beside narrow peaks and in dips. Those at the Fermi level are averaged over about 0.1 eV, so beside a steep edge they take in its tail.", "The rest of the states lies in shells that aren't named, such as most elements' outer s, or in no orbital, as between the atoms. Most metals' empty p shells aren't projected on, so their neighbours' counts and shares take in part of that weight.", "These states are calculated without spin–orbit coupling, which would split Re 5d."], "values": {"filled_shells": {"Re 5d": {"electrons_per_atom": 4.1, "centre_eV": -6.06, "lower_mark_eV": -9.2, "upper_mark_eV": -1.0}, "O 2p": {"electrons_per_atom": 4.8, "centre_eV": -4.93, "lower_mark_eV": -8.3, "upper_mark_eV": -2.4}}, "states_at_the_fermi_level_per_eV_per_atom": 0.21, "mean_states_per_eV_per_atom_in_ranges_from_the_fermi_level": {"−1.5 to 0 eV": 0.15, "−0.3 to 0 eV": 0.2, "0 to 0.3 eV": 0.23, "0 to 1.5 eV": 0.33}, "shares_at_the_fermi_level_percent": {"Re 5d": 62, "O 2p": 36, "the rest": 2}, "states_at_the_fermi_level_per_eV_per_atom_of_its_element": {"Re 5d": 0.52, "O 2p": 0.1}}, "structure": {"cell": {"a": 3.746}, "sites": [["Re", "1a", 0, 0, 0], ["O", "3d", 0.5, 0, 0]], "relaxed_in": "r²SCAN", "starting_structure": "a measured one from the Crystallography Open Database"}, "ground_state": {"method": "r²SCAN", "program": "our DFT code", "energy_above_hull_meV_per_atom": 0, "magnetic_order": "none"}, "notes_on_the_results": {"notes": ["Within 1.5 eV of the Fermi level the density of states, per eV and atom and averaged over about 0.1 eV, is highest (0.56) at the upper end of that range. Within 1.5 eV of the Fermi level it is lowest (0.083) at the lower end of that range."]}, "run_times": {"this_property": ["Our DFT code, r²SCAN single point with density of states (4 atoms, 10×10×10 k-mesh, 18×18×18 k-mesh for the density of states): 7 s on 4 vCPUs (AMD EPYC)."]}}